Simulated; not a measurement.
{"formula": "MgCdTeSe", "space_group": "R3m", "property": "doping limits", "method": {"name": "r²SCAN+rVV10 supercells of the charged native defects, at one k-point, corrected for their size, and set against HSE06's band edges", "program": "VASP 6.6.1, with our DFT code for the band edges and the permittivity, and pydefect 0.10.1 for the correction", "known_error": "Where two crystals' limits differed by 0.75 eV or more, the one with the lower value had reached the higher measured carrier density in 26 of 26 p-type pairs, mostly against three oxides, and 36 of 47 n-type ones, and in wide gaps the limits can be too hopeful by 0.7 eV or more."}, "notes": ["A limit is the Fermi level at which the first of these native defects costs nothing, and says nothing of whether a dopant dissolves or is shallow.", "The remaining notes are on the crystal's structure and ground state.", "The gap in r²SCAN+rVV10 is typically 20 to 30% too narrow, by our tests.", "With spin–orbit coupling a gap in r²SCAN+rVV10 is usually too narrow, so it needn't be nearer the real one than the gap without."], "caution": "Some of these results are doubtful; see the notes after them.", "values": {"host_band_gap_eV": 1.83, "p_type_limit_above_valence_band_eV": -0.39, "n_type_limit_below_conduction_band_eV": -0.14, "growth_for_these_limits": "the best for each doping"}, "structure": {"cell": {"a": 4.409, "c": 21.656}, "sites": [["Mg", "3a", 0, 0, 0], ["Cd", "3a", 0, 0, 0.4864], ["Te", "3a", 0, 0, 0.8709], ["Se", "3a", 0, 0, 0.364]], "relaxed_in": "r²SCAN+rVV10", "starting_structure": "a calculated one from the Alexandria database"}, "ground_state": {"method": "r²SCAN+rVV10", "program": "our DFT code", "energy_above_hull_meV_per_atom": 72, "magnetic_order": "none"}, "notes_on_the_results": {"notes": ["The limits are from vacancies of Mg, Cd, Te and Se; interstitial Mg, Cd, Te and Se; the antisites Se on Mg, Se on Cd, Te on Mg, Te on Cd, Mg on Se, Mg on Te, Cd on Se and Cd on Te. Net charges are in brackets, with any spin. With its electrons paired, each is taken at its usual charges, or, if it has none, at growing charges of both signs, up to one that is too great for it, and beyond 4 only as far as its ions' full charges lead. Unpaired electrons are tried where one of those states has a level for them. A listed state needn't be the defect's stable one anywhere in the gap, and at a high charge may include carriers that the host traps beside it. The supercell has 48 atoms, and its images lie 11.7 Å apart. There, at one mean-value k-point, away from Γ, VASP relaxed 89 defect structures with PBEsol, and then, with r²SCAN+rVV10, each defect's best at each charge that it held. A relaxation stops, often at its first step in the second functional, once it is predicted to gain under 4 meV more in the first or 8 meV in the second, and that gain is counted. One that runs out of steps may have up to 50 meV left. The size correction (after Kumagai and Oba) uses a static permittivity of 8.5.", "Aligned by the mean electrostatic potential, HSE06's valence-band top lies 0.24 eV below r²SCAN+rVV10's, and its conduction-band bottom 0.10 eV above r²SCAN+rVV10's, whose gap is 1.48 eV with the supercell's settings. These values leave out spin–orbit coupling, which narrows the ground state's gap by 0.26 eV. The chemical potentials are bounded by the crystal's competing phases, calculated in our DFT code with r²SCAN+rVV10 at 0 K. Any lower form of its own formula is ignored. These energies put the crystal 72 meV per atom above its competing phases of other formulas, so it is taken as level with them, which narrows the chemical potentials' range or fixes them. No growth is in equilibrium with so unstable a crystal. Its own atoms' chemical potentials are on average 0.07 eV higher than those that are used, and one element's may be many times that, which could shift a limit either way.", "p-type limit: −0.39 eV, counted from the valence-band top into the gap, and so inside the band. Only with the Fermi level there would interstitial Cd (2+) cost nothing. This is with chemical potentials, counted from the elements at 0 K, of −2.53 eV for Mg, −1.03 eV for Cd, 0.00 eV for Te and −0.42 eV for Se, in equilibrium with elemental Te, solid CdTe from the Materials Project, solid MgSe from the Materials Project and solid CdSe from the Materials Project.", "In that growth, with the Fermi level at the valence-band top, the formation energies, in the order in which the donors would pin it, are 0.79 eV for interstitial Cd (2+), 0.96 eV for interstitial Mg (2+), 1.01 eV for Te on Cd (2+), 1.60 eV for the Te vacancy (2+), 1.62 eV for Te on Mg (2+), 1.68 eV for Se on Cd (2+), 4.05 eV for Cd on Te (4+), 2.23 eV for the Se vacancy (2+), 4.45 eV for Mg on Te (4+), 3.41 eV for Cd on Te (3+, spin 1/2), 4.63 eV for Cd on Se (4+), 1.20 eV for Te on Mg (+, spin 1/2), 1.21 eV for Te on Cd (+, spin 1/2), 5.14 eV for Mg on Se (4+), 4.07 eV for Cd on Se (3+, spin 1/2), 2.76 eV for Se on Mg (2+), 2.85 eV for Cd on Te (2+), 4.47 eV for Mg on Te (3+, spin 1/2), 1.63 eV for Se on Cd (+, spin 1/2), 4.96 eV for Mg on Se (3+, spin 1/2), 3.45 eV for Mg on Te (2+), 3.45 eV for Cd on Se (2+), 4.41 eV for Mg on Se (2+), 3.44 eV for Cd on Te (+, spin 1/2), 4.21 eV for Mg on Te (+, spin 1/2), 4.29 eV for Cd on Se (+, spin 1/2) and 5.35 eV for Mg on Se (+, spin 1/2). Where a defect costs more at a greater charge, by these energies it never takes that charge with the Fermi level in the gap. Interstitial Cd (2+) has 1 Se at 2.70 Å, 3 Te at 2.79 Å and 3 Cd at 3.22 to 3.27 Å.", "n-type limit: −0.14 eV, counted from the conduction-band bottom into the gap, and so inside the band. Only with the Fermi level there would the Mg vacancy (2−) and the Cd vacancy (2−) cost nothing. By HSE06's edges that is too near the edge to tell whether n-type doping is hindered. This is with chemical potentials, counted from the elements at 0 K, of −1.22 eV for Mg, 0.00 eV for Cd, −1.03 eV for Te and −1.72 eV for Se, in equilibrium with elemental Cd, solid CdTe from the Materials Project and solid MgSe from the Materials Project.", "In that growth, with the Fermi level at the conduction-band bottom, the formation energies, in the order in which the acceptors would pin it, are 0.28 eV for the Mg vacancy (2−), 0.28 eV for the Cd vacancy (2−), 1.19 eV for the Te vacancy (2−), 1.90 eV for Cd on Te (2−), 3.41 eV for Cd on Te (3−, spin 1/2), 1.17 eV for the Cd vacancy (−, spin 1/2), 4.71 eV for Cd on Te (4−), 1.23 eV for the Te vacancy (−, spin 1/2), 2.53 eV for the Se vacancy (2−), 2.65 eV for interstitial Se (2−), 2.74 eV for Se on Mg (2−), 5.62 eV for Cd on Se (4−), 4.24 eV for Cd on Se (3−, spin 1/2), 2.99 eV for Cd on Se (2−), 6.25 eV for Mg on Te (4−), 3.25 eV for Mg on Te (2−), 7.15 eV for Mg on Se (4−), 5.70 eV for Mg on Se (3−, spin 1/2), 1.90 eV for Cd on Te (−, spin 1/2), 2.05 eV for the Se vacancy (−, spin 1/2), 4.55 eV for Mg on Se (2−), 2.69 eV for Cd on Se (−, spin 1/2), 3.00 eV for Mg on Te (−, spin 1/2), 3.12 eV for interstitial Se (−, spin 1/2), 3.53 eV for Se on Mg (−, spin 1/2) and 4.12 eV for Mg on Se (−, spin 1/2). Where a defect costs more at a greater charge, by these energies it never takes that charge with the Fermi level in the gap. For interstitial Te (2−) and Se on Mg (4−) there is only a rough estimate from PBEsol, by which each would pin the Fermi level later. Around the Mg vacancy (2−), its 3 nearest Se (at first 2.63 Å away) move about 0.05 Å outwards, and its nearest Te (at first 2.80 Å away) moves about 0.3 Å inwards.", "Se on Mg (4+), Se on Mg (+), Se on Mg (3+), Se on Cd (4+), Se on Cd (3+), Te on Mg (4+), Te on Mg (3+), Te on Cd (4+) and Te on Cd (3+) are left out, since each doesn't hold that charge here, and takes electrons from the valence band or from distant atoms. Mg on Te (3−) is left out, since it doesn't hold that charge here, and gives electrons to the conduction band or to distant atoms. Whether a defect holds a charge was tested only in PBEsol or r²SCAN, so a state that is left out might be held with the Fermi level between r²SCAN's band edge and HSE06's. Both limits lie beyond r²SCAN's own band edges, so such a state could pin the Fermi level sooner. A hole or an electron in a wide orbital that is made of a band's own states is taken to move with that band's edge from r²SCAN to HSE06. The formation energies above include that change, which is 0.21 eV for Cd on Te (4−) and 0.10 eV for Cd on Te (3−, spin 1/2)."]}, "run_times": {"this_property": ["Our DFT code, r²SCAN single point, 2 runs (4 atoms): 7 s (108 k-points) and 10 s (338 k-points) on 4 vCPUs (AMD EPYC).", "Our DFT code, r²SCAN single point with band energies, 2 runs (4 atoms, 108 k-points): 6 s (bands at 3 k-points) and 11 s (bands at 68 k-points) on 4 vCPUs (AMD EPYC).", "Our DFT code, HSE06 single point (4 atoms, 108 k-points): 18 s on 16 vCPUs (AMD EPYC).", "Our DFT code, r²SCAN single point with band energies (4 atoms, 196 k-points, bands at 4 k-points): 11 s on 4 vCPUs (Intel Xeon Platinum 8124M).", "Our DFT code, r²SCAN DFPT Γ-point phonons, permittivity and Born charges with their ground state (4 atoms, 108 k-points, 256-point k-mesh for the density and further k-points of its own for the field's response): 78 s on 4 vCPUs (Intel Xeon 6975P-C).", "pydefect, finite-size charge corrections, 142 runs: 2 to 3 s each on 4 vCPUs, summing to 4.8 min.", "Its runs, timed or not, include those on the perfect crystal, and any on an element, but not those behind its hull of competing phases."]}}